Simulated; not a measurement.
{"material": "amorphous B₅₀Y₂₈Mg₂₂ oxide", "family": "silicate glasses and oxynitrides", "design": {"base": "B", "second": "Mg", "second_percent": 22, "third": "Y", "third_percent": 28, "fourth": null, "fourth_percent": 0, "nitrogen": 0}, "nominal_atomic_percent": {"B": 20.92, "Mg": 9.21, "O": 58.16, "Y": 11.72}, "method": "The learned potential PET-MAD-S 1.6 cooled 6 melts of about 98 atoms (starting temperature 3500 to 3900 K) at 95 to 110 K/ps, with its pressure corrected to DFT's, to 45% of their starting temperature, and then to 300 K in a few ps. r²SCAN+rVV10 then relaxed each glass's atoms and volume at 0 K. Springs kept the hot anions from pairing. So fast a quench leaves more disorder than a real glass has, and the composition may really crystallise or unmix. VASP then calculated the cells in r²SCAN+rVV10 at one k-point, without spin. A cell counts as relaxed if no force is over 0.15 eV/Å. A learned potential proposes how the ions follow a strain or a field, and directions in which it slides are pinned. That can leave one cell's modulus a fifth too high. The moduli are Voigt's averages, an upper bound. Neighbours are counted within 1.32 times the cation's usual distance to its three nearest anions, and their means are over the cations. The mean bond length averages each kind of bond's median. The formation energy is from the elements' crystals and molecules, whose runs had their own cutoff and k-meshes, with no correction. The electrons' responses are plain r²SCAN's. The spectrum is of independent electrons on a finer mesh, with the empty bands raised by HSE06's shift. Tauc's line is fitted where α is 30,000 to 200,000 per cm, and no gap is given where it ends well below the cells' lowest transitions. The index is at 633 nm, from ε∞ in a finite field, with that spectrum's dispersion.", "check_against_measurements": {"summary": "Against measurements on dense films and bulk glasses of oxides and oxynitrides, this method's mean error, and its root-mean-square error in a change, were: density 1% low and 5% (45 cases); Young's modulus 18% low and 21% (29 cases); index 1% high and 3% (34 cases); dielectric constant κ 3% low and 37% (76 cases); Tauc gap 13% low and 23% (31 cases, and 1 with no value). Over amorphous materials of all sorts, they were 1% high and 2% for 50 bond lengths, and 1% high and 13% for 53 coordination numbers. No formation energy or thermal conductivity was compared.", "properties": {"density": {"bar": "met", "least_change_taken_as_resolved": "12%"}, "Young's modulus": {"bar": "missed, with an error in a change of 21% (23% among films), against a bar of 11% and 64% for predicting no change", "least_change_taken_as_resolved": "26%"}, "refractive index": {"bar": "missed, with an error in a change of 4.1% among films, against a bar of 3.5% and 19% for predicting no change", "least_change_taken_as_resolved": "7%"}, "dielectric constant κ": {"bar": "missed, with an error in a change of 37% (45% among films), against a bar of 15% and 90% for predicting no change", "least_change_taken_as_resolved": "57%"}, "Tauc gap": {"bar": "missed, with an error in a change of 23%, against a bar of 9% and 39% for predicting no change", "least_change_taken_as_resolved": "26%"}, "mean bond length": {"bar": "missed, with an error in a change of 2.7% among films, against a bar of 2% and 22% for predicting no change", "least_change_taken_as_resolved": "4%"}, "mean coordination number": {"bar": "missed, with an error in a change of 13% (15% among films), against a bar of 10% and 69% for predicting no change", "least_change_taken_as_resolved": "17%"}}}, "density_g_per_cm3": {"mean": 3.541, "standard_error": 0.018, "cells": 6}, "youngs_modulus_gpa": {"mean": 88.074, "standard_error": 1.281, "cells": 5}, "refractive_index": {"mean": 1.722, "standard_error": 0.003, "cells": 4}, "static_dielectric_constant": {"mean": 10.505, "standard_error": 0.39, "cells": 4}, "tauc_gap_ev": {"mean": 6.537, "standard_error": 0.113, "cells": 4}, "mean_coordination": {"mean": 4.695, "standard_error": 0.025, "cells": 6}, "mean_bond_length_angstrom": {"mean": 1.953, "standard_error": 0.007, "cells": 6}, "formation_energy_ev_per_atom": {"mean": -3.069, "standard_error": 0.011, "cells": 6}, "reuss_lower_bound_on_youngs_modulus_gpa": 77.232, "neighbours": {"B": {"O": {"number": 3.049, "median_distance_angstrom": 1.377}}, "Mg": {"O": {"number": 5.204, "median_distance_angstrom": 2.047}}, "O": {"B": {"number": 1.096, "median_distance_angstrom": 1.377}, "Mg": {"number": 0.822, "median_distance_angstrom": 2.047}, "Y": {"number": 1.459, "median_distance_angstrom": 2.333}}, "Y": {"O": {"number": 7.232, "median_distance_angstrom": 2.333}}}, "spectrum": {"note": "Near and below the gap it includes the defect states that so fast a quench leaves.", "photon_energy_ev": [5.5, 6.0, 6.5, 7.0, 7.5, 8.0, 8.5, 9.0, 9.5], "epsilon_2": [0.0, 0.002, 0.033, 0.157, 0.527, 1.17, 2.064, 2.673, 3.182]}, "notes_on_the_results": {"remarks": ["Cell 2 gave no elastic constants. They came out unstable, which this method's noise can cause.", "HSE06's highest filled and lowest empty levels at Γ, which may be a defect's, lie 5.72, 6.20, 6.41, 6.14 eV apart in the cells. It puts the six levels on each side of the gap 1.20 eV further apart, on average, than r²SCAN does.", "Tauc's line is fitted to the cells' mean r²SCAN spectrum of independent electrons, raised by that much, where α is 30,000 to 200,000 cm⁻¹. α first reaches 10,000 cm⁻¹ at 6.70 eV and 100,000 cm⁻¹ at 7.55 eV.", "The cells' own indices are 1.725, 1.727, 1.715, 1.721, and those cells' mean density is 3.550 g/cm³."]}, "run_times": ["melt and quench on the learned potential PET-MAD-S 1.6 (with VASP's single points, to correct its pressure), 6 runs (98 atoms): 6,324 to 6,522 s each on 4 vCPUs (AMD EPYC).", "r²SCAN+rVV10 relaxation in VASP, 6 runs (98 atoms): 225 to 914 s each on 16 vCPUs (AMD EPYC, Intel Xeon).", "r²SCAN response to a field in VASP, 4 runs (98 atoms): 684 to 1,360 s each on 16 vCPUs (AMD EPYC, Intel Xeon).", "r²SCAN+rVV10 force constants in VASP, 4 runs (98 atoms): 530 to 697 s each on 16 vCPUs (AMD EPYC).", "r²SCAN+rVV10 elastic constants in VASP, 5 runs (98 atoms): 709 to 1,049 s each on 16 vCPUs (AMD EPYC, Intel Xeon).", "HSE06 levels in VASP, 4 runs (98 atoms): 83 to 221 s each on 16 vCPUs (AMD EPYC).", "r²SCAN optical spectrum in VASP, 4 runs (98 atoms): 381 to 600 s each on 16 vCPUs (AMD EPYC, Intel Xeon).", "r²SCAN+rVV10 elastic constants in VASP, with no result: 666 s on 16 vCPUs (Intel Xeon)."]}